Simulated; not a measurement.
{"formula": "Ba2InGaO5", "space_group": "Imma", "property": "dielectric response", "method": {"name": "r²SCAN perturbation theory, at 0 K", "program": "dft", "known_error": "In our tests against measurements, in r²SCAN, electronic permittivities of main-group and closed-shell compounds were typically 4% too high (65 crystals), and static ones under 20 were 4% off (85, mostly measured at room temperature)."}, "notes": ["The indices and the reflectance, at normal incidence, hold well below the gap and above the vibrations, and the polarisability is by Clausius and Mossotti's relation. A single permittivity is a mean over directions, and the single index and the reflectance follow from the mean electronic permittivity. The principal indices are listed lowest first, and the birefringence is their spread.", "Tensors have x along a and y in the plane of a and b, and a Born tensor is that of the atom at its site's listed position, with a row for each direction of the field. An element's sites are numbered in the structure's order.", "The listed frequencies are harmonic, at Γ and transverse, with each degenerate set given once. Stability away from Γ wasn't calculated.", "The remaining notes are on the crystal's structure and ground state.", "The gap of an oxide of Zn, Cd, In or tetravalent Sn in r²SCAN is often half the real one."], "structure": {"cell": {"a": 5.939, "b": 15.535, "c": 6.136}, "sites": [["Ba", "8h", 0, 0.1191, 0.5057], ["In", "4a", 0, 0, 0], ["Ga", "4e", 0, 0.25, 0.0651], ["O", "4c", 0.25, 0.25, 0.25], ["O", "8g", 0.25, 0.0113, 0.25], ["O", "8h", 0, 0.1459, 0.9296]], "relaxed_in": "r²SCAN", "starting_structure": "a calculated one from the Materials Project"}, "values": {"static_permittivity": 16.5, "electronic_permittivity": 3.96, "ionic_permittivity": 12.6, "refractive_index": 1.99, "principal_refractive_indices": [1.983, 1.985, 2.001], "birefringence": 0.018, "reflectance_below_the_gap": 0.11, "electronic_polarisability_Å3_per_formula_unit": 16.8, "static_permittivity_tensor": [[20.0, 0, 0], [0, 15.4, 0], [0, 0, 14.2]], "electronic_permittivity_tensor": [[3.93, 0, 0], [0, 3.94, 0], [0, 0, 4.01]], "born_charges_e": [{"site": "Ba", "mean": 2.67, "tensor": [[2.68, 0, 0], [0, 2.41, 0.02], [0, -0.04, 2.92]]}, {"site": "In", "mean": 3.41, "tensor": [[3.46, 0, 0], [0, 3.22, -0.16], [0, 0.2, 3.56]]}, {"site": "Ga", "mean": 2.75, "tensor": [[2.7, 0, 0], [0, 3.16, 0], [0, 0, 2.4]]}, {"site": "O1", "mean": -2.26, "tensor": [[-2.74, 0, -0.64], [0, -1.95, 0], [-0.55, 0, -2.1]]}, {"site": "O2", "mean": -2.38, "tensor": [[-2.58, 0, -0.27], [0, -1.88, 0], [-0.23, 0, -2.68]]}, {"site": "O3", "mean": -2.24, "tensor": [[-1.81, 0, 0], [0, -2.74, -0.34], [0, -0.42, -2.17]]}], "infrared_active_frequencies_cm-1": [54, 91, 103, 105, 122, 131, 136, 144, 151, 153, 224, 238, 241, 245, 257, 275, 280, 303, 374, 537, 554, 613, 658, 680, 791], "permittivity_that_each_adds": [0.04, 0.21, 2.72, 0.33, 0.32, 0.06, 0.25, 0.31, 1.69, 0.86, 0.02, 2.02, 0.01, 0.04, 1.04, 1.2, 0.4, 0.31, 0.04, 0.15, 0.18, 0.08, 0.18, 0.1, 0.01], "other_optical_frequencies_cm-1": [72, 87, 89, 96, 111, 115, 129, 141, 150, 172, 187, 190, 234, 241, 245, 265, 268, 270, 282, 323, 340, 370, 380, 591, 678, 683], "highest_polar_longitudinal_frequency_cm-1": 796}, "ground_state": {"method": "r²SCAN", "program": "dft", "energy_above_hull_meV_per_atom": 0, "magnetic_order": "none"}, "notes_on_the_results": {"notes": ["Of the 12.6 that the ions add to the mean permittivity, 2.72 comes from the vibration at 103 cm⁻¹ (kinetic energy 37% Ga, 34% O and 29% Ba), 2.02 from that at 238 cm⁻¹ (74% O, 13% In and 13% Ga) and 1.69 from that at 151 cm⁻¹ (40% O, 26% Ga and 25% In). The lowest vibration that adds 0.1 or more is at 91 cm⁻¹ (89% Ba), and adds 0.21. The polar vibrations' mean frequency, weighted by what each adds and taken over inverse squares, is 150 cm⁻¹.", "The lowest optical vibration's kinetic energy is 96% O, and the highest one's 98% O.", "The structure's symmetry forbids piezoelectricity.", "The remaining notes are on the crystal's structure and ground state.", "The crystal's relaxation began in space group Ima2 with 18 atoms in the primitive cell, and ended within 0.03 Å of the higher symmetry of space group Imma."]}, "run_times": {"this_property": ["r²SCAN DFPT Γ-point phonons, permittivity and Born charges with their ground state (18 atoms, 64 k-points, 64-point k-mesh for the density and further k-points of its own for the field's response): 2.1 min on 16 vCPUs (Intel Xeon)."]}}